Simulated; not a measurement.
{"material": "amorphous SiO₂/largely crystalline HfO₂ with an oxide layer of 50% Ga and 50% Sn", "family": "dipole layers between amorphous silica and largely crystalline hafnia", "design": {"dopant": "Sn", "codopant": "Ga", "share": 50}, "added_cations_1e14_per_cm2": {"Ga": 3.63, "Sn": 3.63}, "method": "Learned potentials made this structure. NEP89 quenched the two films, and PET-MAD relaxed them, and then, with every mass set to 25 u, melted the middle of the stack at 5000 K, held it at 3200 K for 4.5 ps, cooled it to 1400 K in 9 ps and then to 100 K, and relaxed it. r²SCAN at 500 eV (PAW, Γ point, dipole correction) then relaxed it for up to 12 steps, towards 0.12 eV/Å. Atoms tagged 0 stayed where the potentials put them, and those tagged 2 moved as one body. The undoped stacks' and crystalline oxides' values were calculated beforehand in the DFT code, with the same PAW files. A threshold shift is the vacuum step of a blank, which is the same stack with a layer of HfO₂, less this stack's.", "check_against_measurements": "This method missed its check: for six elements, differences between mean shifts were 0.32 V off, where 0.25 was allowed and predicting no change gives 0.44. That supports a large change's direction, and not its size. The other quantities are unchecked. No measured shift was compared for Ga. No measured shift was compared for Sn.", "limits": "There is no silicon channel, gate metal or fixed charge, and the layer was put at the interface by hand. The potentials have no explicit long-range electrostatics. PET-MAD's energies favour large dipoles more than r²SCAN's do, so it probably exaggerates differences between layers. The slab's free faces can set its gap. The melt's height is fixed by an assumed volume for each oxide, which the added thickness mostly repeats.", "note": "This is one small glass. Its step scatters from glass to glass by 0.6 to 1.2 V, depending on the layer, so only the mean of many is a prediction. A state's shares are as the DFT code divides it among the atoms, and another division would give other shares.", "zero_of_the_shifts": "The blank only adds HfO₂ to HfO₂, which should shift nothing, yet its vacuum step lies 0.26 ± 0.05 V from that of the stack with no layer, for an unknown cause. So the zero of these shifts is unsure by about that much, and those from the blank were mostly more negative than the measured ones.", "threshold_shift_of_all_cells_V": {"mean": 0.035, "standard_error": 0.071, "cells": 122, "mean_from_the_stack_with_no_layer": 0.296}, "r2SCAN": {"vacuum_step_hafnia_less_silica_eV": -0.706, "slab_gap_eV": 2.595, "highest_filled_state_shares": {"O": 0.95, "Si": 0.0, "Hf": 0.05, "Ga": 0.0, "Sn": 0.0}, "lowest_empty_state_shares": {"O": 0.57, "Si": 0.02, "Hf": 0.03, "Ga": 0.07, "Sn": 0.31}, "threshold_shift_V": -0.584, "largest_force_left_eV_per_angstrom": 0.074, "dopants": {"Ga": {"effective_coordination_number": 3.92, "oxygen_bond_angstrom": 1.858, "share_of_its_oxygens_on_Si": 0.14, "share_of_its_oxygens_on_Hf": 0.43}, "Sn": {"effective_coordination_number": 4.82, "oxygen_bond_angstrom": 2.033, "share_of_its_oxygens_on_Si": 0.12, "share_of_its_oxygens_on_Hf": 0.59}}, "Si_O_Si_bridges": 46, "oxygens_on_one_Si": 4, "O_O_bonds": 0}, "structure_from_the_learned_potentials": {"cell_angstrom": [10.5, 10.5, 29.0], "elements": "O O O Si O Si Si Si Si O O O Si O O Si O O Si O Si O O Si O Si O Si O Si O O O O O Si O O Si O Si O O O O O O Si O O O O O O O Si O Si Si Si Si O Si O O O O O Si O O O O Hf O Hf Hf O O O O O O O O O Hf Hf O O O Hf O Hf O O O O Hf O Hf O O O Hf O Hf Hf O O O O Hf Hf Hf O Hf Hf O Hf O O O Hf Hf Hf O O O Hf O Hf O O O O O O O O Hf O O O Ga O O Sn Ga O Ga O O Ga O O O O Sn O O O O O Sn Sn", "tags": "1010011110010111110000110000100011111101010100100001000111101011010101002212212212222111212111222221221121112122122111121111221212211121211112221111111111111111111111", "positions_angstrom": [[2.821, 5.092, 10.446], [8.64, 5.703, 7.598], [1.857, 9.686, 9.148], [5.654, 4.928, 6.788], [6.681, 10.021, 8.897], [5.469, 0.523, 8.891], [0.216, 4.084, 11.835], [2.899, 5.19, 12.111], [1.608, 4.806, 9.347], [6.353, 4.644, 8.234], [8.553, 8.902, 7.48], [0.409, 2.542, 12.199], [1.719, 0.686, 8.579], [7.741, 0.84, 11.682], [7.333, 6.052, 11.774], [8.841, 10.172, 11.445], [4.297, 9.903, 8.662], [10.299, 0.092, 11.955], [2.967, 1.622, 6.01], [2.766, 3.223, 5.699], [8.082, 9.222, 8.977], [2.188, 3.916, 8.068], [7.689, 7.812, 9.755], [0.977, 1.172, 11.555], [8.873, 7.211, 5.451], [7.969, 4.474, 8.445], [9.904, 9.843, 5.439], [2.728, 4.519, 6.652], [9.221, 4.43, 12.344], [0.227, 0.651, 5.98], [0.451, 7.987, 6.82], [4.494, 1.259, 5.516], [6.78, 3.284, 11.854], [9.135, 10.03, 9.85], [8.247, 4.382, 9.986], [3.167, 8.78, 9.034], [1.381, 1.462, 9.986], [5.788, 8.043, 11.687], [8.563, 2.838, 6.057], [2.171, 0.762, 12.526], [8.208, 5.837, 6.027], [5.515, 1.411, 10.254], [2.876, 1.287, 7.604], [5.356, 1.111, 12.753], [8.455, 3.114, 7.671], [5.592, 3.574, 5.923], [1.319, 5.046, 12.545], [9.53, 8.482, 6.266], [0.432, 0.506, 7.595], [6.58, 5.996, 5.98], [1.726, 0.815, 5.318], [3.535, 6.651, 12.524], [4.114, 5.325, 6.914], [0.811, 6.047, 8.606], [7.326, 1.817, 5.642], [7.302, 7.623, 11.328], [3.942, 9.23, 13.004], [4.655, 0.025, 13.736], [4.197, 8.018, 11.929], [1.43, 6.865, 7.354], [6.354, 1.692, 11.625], [1.761, 5.754, 6.203], [7.825, 4.519, 11.531], [0.422, 4.154, 10.223], [8.563, 4.352, 5.371], [5.779, 9.969, 14.787], [5.712, 1.647, 7.755], [3.507, 8.181, 10.482], [5.797, 2.002, 6.184], [8.291, 8.744, 12.051], [2.737, 7.598, 7.985], [9.898, 2.016, 5.676], [8.31, 3.113, 21.869], [9.784, 10.112, 23.254], [8.66, 8.629, 16.1], [9.786, 3.112, 23.254], [1.946, 8.362, 22.15], [6.955, 8.444, 20.01], [0.58, 4.86, 23.621], [3.06, 6.612, 21.866], [1.605, 6.932, 17.854], [5.781, 6.614, 21.672], [8.639, 1.364, 23.682], [3.387, 4.862, 23.68], [8.308, 6.616, 21.87], [4.266, 10.402, 17.714], [5.438, 3.162, 19.395], [3.056, 8.48, 18.051], [0.579, 8.363, 23.624], [6.984, 6.728, 18.105], [5.78, 10.113, 21.673], [5.58, 10.238, 19.56], [4.442, 4.914, 19.563], [0.411, 6.6, 19.558], [0.533, 3.112, 21.666], [5.828, 1.362, 23.629], [3.062, 3.113, 21.865], [8.639, 8.365, 23.682], [4.534, 3.111, 23.256], [1.666, 1.394, 20.07], [7.197, 1.364, 22.158], [3.386, 1.363, 23.679], [5.673, 2.511, 15.275], [10.263, 1.484, 15.012], [7.198, 4.864, 22.156], [9.501, 6.525, 17.746], [5.516, 6.727, 19.528], [0.348, 10.063, 19.577], [0.53, 10.111, 21.667], [6.94, 4.814, 19.995], [0.531, 6.613, 21.667], [8.64, 4.865, 23.681], [8.213, 8.327, 18.117], [7.195, 8.364, 22.159], [1.949, 4.861, 22.15], [1.729, 10.099, 18.102], [3.067, 5.048, 17.885], [2.859, 1.339, 18.46], [9.678, 8.342, 19.546], [4.53, 10.112, 23.257], [4.171, 6.737, 17.977], [3.626, 0.907, 14.693], [1.683, 4.832, 19.756], [8.149, 4.996, 18.372], [1.948, 1.363, 22.15], [9.784, 6.613, 23.253], [9.037, 3.065, 18.222], [5.828, 4.862, 23.626], [6.887, 9.908, 17.918], [4.531, 6.611, 23.256], [5.783, 3.112, 21.672], [8.179, 1.255, 18.472], [1.694, 8.326, 20.021], [6.111, 1.724, 17.998], [3.386, 8.362, 23.678], [4.432, 8.562, 19.615], [0.579, 1.364, 23.621], [7.003, 1.31, 20.111], [9.668, 4.934, 19.797], [9.67, 1.279, 19.908], [0.182, 3.092, 19.581], [3.058, 10.113, 21.866], [8.308, 10.114, 21.869], [5.827, 8.362, 23.631], [1.701, 0.983, 14.294], [3.229, 8.485, 16.066], [7.872, 1.251, 16.243], [0.186, 3.115, 16.115], [1.846, 8.303, 15.033], [9.544, 10.314, 17.867], [0.344, 6.362, 16.478], [6.602, 4.055, 17.523], [0.649, 7.012, 14.865], [7.281, 3.149, 16.045], [3.69, 4.833, 15.998], [1.043, 2.321, 17.815], [3.739, 3.077, 18.028], [8.888, 4.043, 15.791], [3.847, 3.334, 14.77], [0.908, 9.86, 14.897], [4.334, 1.385, 19.906], [1.902, 2.746, 14.97], [3.756, 4.048, 12.894], [1.012, 4.718, 16.898], [5.797, 0.56, 16.403], [9.541, 10.314, 15.792]]}, "structure_after_r2SCAN": {"cell_angstrom": [10.5, 10.5, 29.0], "elements": "O O O Si O Si Si Si Si O O O Si O O Si O O Si O Si O O Si O Si O Si O Si O O O O O Si O O Si O Si O O O O O O Si O O O O O O O Si O Si Si Si Si O Si O O O O O Si O O O O Hf O Hf Hf O O O O O O O O O Hf Hf O O O Hf O Hf O O O O Hf O Hf O O O Hf O Hf Hf O O O O Hf Hf Hf O Hf Hf O Hf O O O Hf Hf Hf O O O Hf O Hf O O O O O O O O Hf O O O Ga O O Sn Ga O Ga O O Ga O O O O Sn O O O O O Sn Sn", "tags": "1010011110010111110000110000100011111101010100100001000111101011010101002212212212222111212111222221221121112122122111121111221212211121211112221111111111111111111111", "positions_angstrom": [[2.866, 5.123, 10.392], [8.64, 5.703, 7.598], [1.869, 9.689, 9.159], [5.654, 4.928, 6.788], [6.681, 10.021, 8.897], [5.489, 0.542, 8.899], [0.284, 4.056, 11.838], [3.014, 5.146, 12.049], [1.629, 4.815, 9.339], [6.353, 4.644, 8.234], [8.553, 8.902, 7.48], [0.362, 2.497, 12.175], [1.719, 0.686, 8.579], [7.861, 0.844, 11.672], [7.364, 6.06, 11.776], [8.933, 10.149, 11.437], [4.301, 9.933, 8.682], [10.409, 0.026, 11.941], [2.967, 1.622, 6.01], [2.766, 3.223, 5.699], [8.082, 9.222, 8.977], [2.188, 3.916, 8.068], [7.69, 7.817, 9.759], [1.027, 1.174, 11.526], [8.873, 7.211, 5.451], [7.969, 4.474, 8.445], [9.904, 9.843, 5.439], [2.728, 4.519, 6.652], [9.306, 4.497, 12.328], [0.227, 0.651, 5.98], [0.451, 7.987, 6.82], [4.494, 1.259, 5.516], [6.893, 3.272, 11.876], [9.164, 10.01, 9.835], [8.275, 4.393, 9.981], [3.181, 8.789, 9.028], [1.358, 1.486, 9.948], [5.843, 8.092, 11.711], [8.563, 2.838, 6.057], [2.335, 0.859, 12.37], [8.208, 5.837, 6.027], [5.633, 1.477, 10.216], [2.876, 1.287, 7.604], [5.436, 1.022, 12.628], [8.455, 3.114, 7.671], [5.592, 3.574, 5.923], [1.466, 4.914, 12.548], [9.53, 8.482, 6.266], [0.432, 0.506, 7.595], [6.58, 5.996, 5.98], [1.726, 0.815, 5.318], [3.6, 6.63, 12.482], [4.114, 5.325, 6.914], [0.811, 6.047, 8.606], [7.326, 1.817, 5.642], [7.352, 7.631, 11.341], [3.955, 9.156, 13.076], [4.858, -0.035, 13.701], [4.255, 7.989, 11.904], [1.43, 6.865, 7.354], [6.473, 1.691, 11.591], [1.761, 5.754, 6.203], [7.898, 4.537, 11.535], [0.469, 4.155, 10.23], [8.563, 4.352, 5.371], [6.108, 9.92, 14.575], [5.712, 1.647, 7.755], [3.555, 8.204, 10.478], [5.797, 2.002, 6.184], [8.366, 8.73, 12.045], [2.737, 7.598, 7.985], [9.898, 2.016, 5.676], [8.976, 3.133, 21.573], [10.45, 10.132, 22.957], [9.124, 8.629, 15.79], [10.452, 3.132, 22.957], [2.613, 8.382, 21.854], [7.619, 8.444, 19.706], [1.246, 4.88, 23.325], [3.726, 6.632, 21.57], [2.216, 6.962, 17.588], [6.447, 6.634, 21.376], [9.305, 1.384, 23.386], [4.054, 4.882, 23.384], [8.974, 6.636, 21.574], [4.881, 10.416, 17.464], [6.08, 3.205, 19.11], [3.67, 8.502, 17.798], [1.245, 8.383, 23.328], [7.595, 6.719, 17.802], [6.446, 10.133, 21.376], [6.196, 10.267, 19.296], [5.065, 4.934, 19.311], [1.021, 6.622, 19.267], [1.2, 3.132, 21.369], [6.494, 1.382, 23.333], [3.728, 3.133, 21.569], [9.306, 8.385, 23.386], [5.2, 3.131, 22.96], [2.301, 1.427, 19.784], [7.863, 1.384, 21.861], [4.053, 1.383, 23.383], [6.104, 2.514, 15.017], [10.748, 1.528, 14.903], [7.865, 4.884, 21.86], [10.11, 6.59, 17.417], [6.152, 6.74, 19.246], [0.978, 10.083, 19.29], [1.197, 10.131, 21.37], [7.602, 4.813, 19.679], [1.198, 6.633, 21.371], [9.306, 4.885, 23.385], [8.82, 8.315, 17.848], [7.861, 8.384, 21.863], [2.615, 4.881, 21.854], [2.348, 10.141, 17.835], [3.664, 5.08, 17.669], [3.493, 1.376, 18.177], [10.317, 8.361, 19.258], [5.197, 10.132, 22.96], [4.779, 6.751, 17.728], [3.908, 0.879, 14.662], [2.317, 4.856, 19.484], [8.776, 5.01, 17.997], [2.614, 1.383, 21.853], [10.45, 6.633, 22.957], [9.696, 3.038, 17.858], [6.495, 4.882, 23.33], [7.484, 9.905, 17.634], [5.198, 6.631, 22.96], [6.449, 3.132, 21.375], [8.799, 1.254, 18.171], [2.336, 8.345, 19.725], [6.729, 1.727, 17.721], [4.052, 8.382, 23.382], [5.085, 8.578, 19.35], [1.245, 1.384, 23.325], [7.66, 1.313, 19.814], [10.286, 4.942, 19.434], [10.292, 1.296, 19.6], [0.818, 3.101, 19.307], [3.725, 10.133, 21.57], [8.974, 10.134, 21.573], [6.493, 8.382, 23.335], [2.056, 1.085, 14.17], [3.798, 8.527, 15.84], [8.363, 1.235, 15.895], [0.638, 3.184, 15.971], [2.521, 8.415, 14.652], [10.14, 10.298, 17.562], [1.003, 6.452, 16.172], [7.146, 4.058, 17.286], [1.347, 7.076, 14.564], [7.728, 3.15, 15.773], [4.227, 4.921, 15.748], [1.688, 2.375, 17.558], [4.372, 3.114, 17.735], [9.323, 4.115, 15.604], [4.27, 3.379, 14.598], [1.4, 9.874, 14.694], [4.966, 1.412, 19.626], [2.319, 2.869, 14.743], [4.013, 4.057, 12.714], [1.532, 4.779, 16.67], [6.393, 0.514, 16.166], [10.057, 10.274, 15.497]]}, "run_times": ["melt and quench of 2 cells with the learned potential PET-MAD, 64 runs (166 atoms): 2,485 to 5,979 s each on 4 vCPUs (AMD EPYC, Intel Xeon).", "r²SCAN relaxation, 128 runs (166 atoms): 150 to 1,558 s each on 16 vCPUs (AMD EPYC, Intel Xeon).", "HSE06 single point, 4 runs (166 atoms): 434 to 637 s each on 16 vCPUs (AMD EPYC)."]}